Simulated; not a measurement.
{"formula": "BaSnSb2", "space_group": "I4/mcm", "property": "relaxed structure and formation energy", "method": {"name": "r²SCAN+rVV10", "program": "dft", "known_error": "On compounds with a large volume per atom in our tests, it missed measured formation enthalpies by 0.06 eV per atom and volumes by 1.7% on average. Its competing phases and elements may have used one too. Put on one zero, their energies agreed within 0.13 meV per atom in nine of ten, but about one magnetic run in fifty ended in another state."}, "notes": ["A learned potential took the relaxation's first steps, and DFT finished it. No distortion of lower symmetry was looked for, except any that an order of spins or orbitals brings, so the crystal may be unstable against one.", "The values with spin–orbit coupling rest on a further run, with no atom moved. All the others leave it out.", "The hull is built from a list of measured and predicted phases of these elements, in the same method. Most of those were relaxed by a learned potential and then loosely by DFT, which in a few left the potential's cell as it was.", "The states at the Fermi level are averaged over about 0.1 eV.", "The formation energy is relative to bcc Ba, grey Sn and rhombohedral Sb.", "Our list of phases has no other structure of this formula, so none was compared."], "values": {"formation_energy_eV_per_atom": -0.673, "energy_above_hull_meV_per_atom": 7, "cohesive_energy_eV_per_atom": 3.49, "band_gap_eV": 0.0, "states_at_fermi_level_per_eV_per_atom": 0.15, "unenhanced_sommerfeld_coefficient_mJ_per_K2_per_mol_of_atoms": 0.35, "density_g_per_cm3": 6.2, "volume_Å3_per_atom": 33.45, "magnetic_order": "none", "formation_energy_with_spin_orbit_eV_per_atom": -0.675, "band_gap_with_spin_orbit_eV": 0.0, "states_at_fermi_level_with_spin_orbit_per_eV_per_atom": 0.15, "dimensions_of_bonding": 3, "is_polar": false, "nearest_neighbours_Å": {"Sn–Sb": 2.88, "Ba–Sb": 3.62}, "neighbours": {"Ba": "8 Sb at 3.62 Å and 2 Ba at 3.74 Å", "Sn": "4 Sb at 2.88 Å [tetrahedron, angles 99 to 115°]", "Sb": "2 Sn at 2.88 Å (81° apart) and 4 Ba at 3.62 Å"}, "shortest_distances_of_other_pairs_Å": {"Sn–Sn": 3.74}, "lowest_mixture_of_other_formulas": [{"formula": "Ba2Sn3Sb6", "space_group": "Pnma", "share_of_atoms": 0.458, "formation_energy_eV_per_atom": -0.525, "structure_is_from": "the Materials Project"}, {"formula": "Ba2Sb3", "space_group": "P2_1/c", "share_of_atoms": 0.417, "formation_energy_eV_per_atom": -1.057, "structure_is_from": "the Materials Project"}, {"formula": "Sn", "share_of_atoms": 0.125}], "energy_above_that_mixture_meV_per_atom": 7}, "structure": {"cell": {"a": 8.455, "c": 7.487}, "sites": [["Ba", "4a", 0, 0, 0.25], ["Sn", "4b", 0, 0.5, 0.25], ["Sb", "8h", 0.1828, 0.6828, 0]], "relaxed_in": "r²SCAN+rVV10", "before_relaxation": {"source": "a calculated one from the Alexandria database", "space_group": "I4/mcm", "cell": {"a": 8.532, "c": 7.598}, "sites": [["Ba", "4a", 0, 0, 0.25], ["Sn", "4b", 0, 0.5, 0.25], ["Sb", "8h", 0.1847, 0.6847, 0]]}}, "notes_on_the_results": {"notes": ["The relaxed crystal is itself among the listed phases, one from Alexandria.", "No moments survive from a start with parallel spins.", "It has no gap, as the valence and conduction bands overlap, by at least 0.57 eV.", "With spin–orbit coupling it has no gap, as the valence and conduction bands overlap by at least 0.76 eV. Without it there is none, as they overlap by at least 0.57 eV. The two overlaps come from different k-points, so a change in them needn't all be the coupling's."]}, "run_times": {"relaxation_and_ground_state": ["The learned potential PET-MAD, first guess at the structure, which DFT may not use (8 atoms): 13 s on 4 vCPUs (AMD EPYC).", "r²SCAN+rVV10 single point, 4 runs (8 atoms): from 10 s (32 k-points, spin-polarised) to 17 s (5×5×5 k-mesh, spin-polarised, light settings) on 4 vCPUs (AMD EPYC), summing to 55 s.", "r²SCAN+rVV10 relaxation (8 atoms, 192 k-points, 5 steps): 8 s on 16 vCPUs (AMD EPYC).", "r²SCAN+rVV10 single point with band energies, 2 runs (8 atoms, 192 k-points): 9 s (bands at 84 k-points) and 23 s (bands at 277 k-points) on 16 vCPUs (AMD EPYC).", "r²SCAN+rVV10 single point with band energies (8 atoms, 192 k-points, bands at 13 k-points): 13 s on 4 vCPUs (AMD EPYC).", "r²SCAN+rVV10 single point with density of states (8 atoms, 4×4×4 k-mesh, 8×8×8 k-mesh for the density of states): 16 s on 4 vCPUs (AMD EPYC).", "r²SCAN+rVV10+SOC single point with density of states (8 atoms, 4×4×4 k-mesh, 8×8×8 k-mesh for the density of states): 17 s on 16 vCPUs (AMD EPYC).", "r²SCAN+rVV10+SOC single point with band energies (8 atoms, 4×4×4 k-mesh, bands at 11 k-points): 10 s on 16 vCPUs (AMD EPYC).", "Together these used 24 vCPU-minutes."]}}